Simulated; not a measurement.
{"formula": "NiGa2VO6", "space_group": "C2/c", "property": "magnetic ground state among collinear orders", "method": {"name": "r²SCAN+U (U = 2.4 eV on Ni and 1 eV on V)", "program": "dft", "known_error": "On oxides and halides with a U in our tests, it told rightly whether a magnet has a net moment or is an antiferromagnet in 158 of 184, missed measured ordered moments by 0.3 μB on average, and gave an order to 10 of 11 that really have none. Its competing phases and elements may have used any of our builds. Put on one zero, their energies agreed within 0.13 meV per atom in nine of ten, but about one magnetic run in fifty ended in another state."}, "notes": ["The moments are spins alone, and a site's is that within a sphere whose radius is about 0.4 of its atom's shortest bond.", "In our tests on oxides, the gap in r²SCAN with a U missed measured ones by 0.5 eV on average, and was about as often too wide as too narrow."], "caution": "Some of these results are doubtful; see the notes after them.", "structure": {"cell": {"a": 9.537, "b": 8.871, "c": 5.123, "beta": 99.75}, "sites": [["Ni", "4e", 0, 0.0873, 0.25], ["Ga", "8f", 0.1907, 0.4075, 0.3054], ["V", "4e", 0, 0.7407, 0.25], ["O", "8f", 0.104, 0.259, 0.0863], ["O", "8f", 0.1133, 0.0935, 0.6308], ["O", "8f", 0.1338, 0.4131, 0.6326]], "relaxed_in": "r²SCAN+U (U = 2.4 eV on Ni and 1 eV on V)", "starting_structure": "a calculated one from the Alexandria database"}, "values": {"magnetic_order": "antiferromagnetic", "kind_of_order_is_decided_in_this_method": true, "net_moment_μB_per_formula_unit": 0.0, "site_moments_μB": {"Ni": [1.69, -1.69], "V": [0.82, -0.82]}, "list_of_orders": [{"order": "the ground state's order (spins opposed in none of the Ni–V pairs at 2.98 Å, all of the Ni–Ni pairs at 2.99 Å and half of the Ni–V pairs at 4.96 Å)", "energy_meV_per_magnetic_atom": -0.8}, {"order": "spins opposed in none of the Ni–V pairs at 2.98 Å, all of the Ni–Ni pairs at 2.99 Å and all of the Ni–V pairs at 4.96 Å", "energy_meV_per_magnetic_atom": -0.4}, {"order": "spins opposed in none of the Ni–V pairs at 2.98 Å, none of the Ni–Ni pairs at 2.99 Å and all of the Ni–V pairs at 4.96 Å", "energy_meV_per_magnetic_atom": -0.3}, {"order": "parallel spins", "energy_meV_per_magnetic_atom": 0}, {"order": "spins opposed in all of the Ni–V pairs at 2.98 Å, none of the Ni–Ni pairs at 2.99 Å and none of the Ni–V pairs at 4.96 Å", "energy_meV_per_magnetic_atom": 1.4}, {"order": "Ni opposed to V (spins opposed in all of the Ni–V pairs at 2.98 Å, none of the Ni–Ni pairs at 2.99 Å and all of the Ni–V pairs at 4.96 Å)", "energy_meV_per_magnetic_atom": 2.4}]}, "ground_state": {"method": "r²SCAN+U", "program": "dft", "energy_above_hull_meV_per_atom": 45}, "notes_on_the_results": {"notes": ["By their coarse meshes of k-points, the list's energies can be several meV off.", "Spins are opposed in all of the Ni–Ni pairs at 2.99 Å and in all of the Ni–V pairs at 3.07 Å.", "This is the lowest state found from 23 collinear starts. The list's distances and energies, per Ni or V atom, are from rougher runs with fewer k-points, on the structure relaxed from parallel spins. With the two compared states relaxed and with the full k-points, this state lies 0.9 meV per Ni or V atom below parallel spins. The list leaves out further states, from −0.2 up.", "The electrons with a U may settle in several states, and this is the lowest that a search found in this cell."]}}